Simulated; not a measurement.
{"formula": "Ti5NbZn6", "space_group": "Immm", "property": "plasma frequency and Fermi velocity", "method": {"name": "r²SCAN", "program": "The DFT code and BoltzTraP2 26.3.1", "known_error": "In our tests on 28 metals, its plasma frequencies missed the measured ones by 13% in the median and were mostly too high, most of all in the magnets Fe and FeSn, at 1.7 and 2.6 times the measured."}, "notes": ["BoltzTraP2 interpolated the bands from 1202 irreducible k-points. The sums over the Fermi surface are at 300 K, without spin–orbit coupling. The plasma frequency is Drude's, unscreened. All electrons are taken to have one mean free path λ, which isn't calculated. Correlations that make electrons heavier are left out.", "These are the figures of the magnetic order that is given, and can change much with that order.", "The remaining notes are on the crystal's structure and ground state.", "r²SCAN can give a metal moments that are too large, or that the real one lacks, and can choose the wrong order."], "caution": "The crystal's structure or ground state is in some doubt; see the notes after the results.", "values": {"plasma_frequency_eV": 3.54, "rms_fermi_velocity_1e5_m_per_s": 3.75, "resistivity_times_mean_free_path_1e-16_ohm_m2": 15.4, "lowest_plasma_frequency_eV": 2.49, "highest_plasma_frequency_eV": 4.71, "resistivity_times_mean_free_path_along_best_axis_1e-16_ohm_m2": 8.4, "resistivity_times_mean_free_path_along_worst_axis_1e-16_ohm_m2": 32.4}, "structure": {"cell": {"a": 3.976, "b": 7.776, "c": 11.947}, "sites": [["Ti", "2a", 0, 0, 0], ["Ti", "4i", 0, 0, 0.3343], ["Ti", "4j", 0.5, 0, 0.1679], ["Nb", "2d", 0.5, 0, 0.5], ["Zn", "4h", 0, 0.2524, 0.5], ["Zn", "8l", 0, 0.2486, 0.1677]], "relaxed_in": "r²SCAN", "starting_structure": "a calculated one from the Alexandria database"}, "ground_state": {"method": "r²SCAN", "program": "dft", "energy_above_hull_meV_per_atom": 14, "magnetic_order": "antiferromagnetic", "kind_of_order_is_decided_in_this_method": false}, "notes_on_the_results": {"notes": ["The plasma frequency is 4.71 eV along a, 3.05 along c and 2.49 along b, with a root mean square of 3.54. On their own k-mesh, these sums have 0.53 states per eV and atom at the Fermi level.", "The resistivity times λ is 8.40 × 10⁻¹⁶ Ω m² along a, 22.3 along c and 32.4 along b, with a harmonic mean of 15.4.", "The remaining notes are on the crystal's structure and ground state.", "The magnetic order is undecided, since the lowest states are too close to rank with confidence."]}, "run_times": {"this_property": ["r²SCAN single point with band energies, 9 runs (24 atoms, 320 k-points, spin-polarised): from 98 s (bands at 62 k-points) to 3.2 min (bands at 464 k-points) on 16 vCPUs (AMD EPYC), summing to 25 min.", "BoltzTraP2, band interpolation and Boltzmann transport, 4 runs (24 atoms, 30 bands): from 5 s (62 irreducible k-points) to 15 s (1,202 irreducible k-points) on 4 vCPUs (AMD EPYC), summing to 33 s.", "Together these used 6.7 vCPU-hours."]}}